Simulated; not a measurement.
{"formula": "GaSb", "crystal": "GaSb", "space_group": "F-43m", "property": "how much a point defect lowers the lattice thermal conductivity", "of": {"defect": "Si on Ga's site", "site": "4a (0, 0, 0)", "charge": 1, "unpaired_electrons": 0, "guest's_distance_from_that_site_in_r²SCAN_Å": 0.0, "masses_amu": {"Si": 28.1, "Ga": 69.7}, "1e20_per_cm3_as_percent_of_the_atoms": 0.29}, "series": ["Defects on Ga's site in GaSb, at a charge of +1, as scatterers of heat", "Si on Ga's site in GaSb, at each charge, as a scatterer of heat", "Si on Ga's site in different crystals, at a charge of +1, as a scatterer of heat"], "method": {"programs": "VASP 6.6.1 for the forces, phono3py 4.13 for three-phonon scattering and the Boltzmann equation, FourPhonon 1.3 for four-phonon scattering, and our own scripts for the sum over the three lowest branches, isotope scattering (by Tamura's formula), relaxations, force constants and T-matrix", "steps": ["The defect's spin and starting structure were taken from a separate search of ours in VASP, among several structures. By that search's energies in r²SCAN+rVV10, set against HSE06's band edges, this is its stable charge for Fermi levels from 0 to 0.88 eV above the valence-band top, in a gap of 0.88 eV.", "It was relaxed in r²SCAN in supercells of 64 and 216 sites, and from r²SCAN's structure in HSE06 and in PBEsol in 64, each at that method's own lattice constants, in a uniform background charge. Since one k-point can distort a defect in the small supercell, r²SCAN relaxed it there with 4 symmetric ones, and the force that one alone then leaves was taken out of the other two methods' relaxations. Its distances and stretching constants are given for the large supercell in r²SCAN, and for the small one in the other two.", "In each of those, force constants were calculated for the guest and its first neighbours, and for any far-moved or spin-bearing atoms and their neighbours, by moves of ±0.02 Å, with symmetry used for equivalent atoms. In r²SCAN's small supercell that was done for the nearest 17 atoms, out to about the second neighbours, and every method takes the outer ones' part from there. HSE06 and PBEsol take the change from the small supercell to the large one from r²SCAN. Further out, to about 12 Å, the change in the force constants comes from the defect's strain and the pure crystal's third-order constants.", "Each phonon's rate of scattering is the T-matrix's, which holds to all orders for one defect in an endless crystal (after Mingo and others, 2010). It's averaged over the defect's orientations, multiplied by the concentration, and added to the phonon's other rates. A rate that is given for a frequency is a weighted mean over the phonons within about 12% of it, each scaled to it as the fourth power (or within about 20% and as the square, for the pure crystal's). So near a sharp resonance it can be far from the rate at that very frequency. Mass and bonds interfere, so their separate parts don't add up to the whole. A resonance here is a frequency at which one scattering channel's phase shift rises through an odd multiple of π/2, where that channel scatters as strongly as it can. It may be sharp or very broad, and is counted only if the shift goes on by at least 0.1π before it falls back. The shifts are found with the crystal's spectrum smoothed over about 0.2% of its highest frequency, so a resonance that needs a sharper feature of that spectrum, such as a flat band's edge, isn't counted. In 200 tests on coarser grids of frequencies and wavevectors, 96% gave the same result within 3%. In the others the lowest resonance moved by up to 60%, or was found on only one grid.", "The pure crystal was relaxed in each method, at 0 K and with no thermal expansion. HSE06's was relaxed in r²SCAN with the hybrid's change in the forces and stress added, as found in a supercell of 64 atoms.", "Its harmonic force constants come from moving each atom by ±0.02 Å, in r²SCAN in a supercell of 216 atoms. HSE06's and PBEsol's are those, plus the method's own difference from r²SCAN in 64 atoms. Each supercell has one k-point, away from Γ, and a cutoff of 420 eV. The host's Ga has its d shell in the PAW core. The dipoles' long-range part has VASP's Born charges in PBEsol, and the electronic permittivity in r²SCAN from our DFT code. It's multiplied by 1.07 in HSE06 and 0.92 in PBEsol, as fitted to their distant force constants.", "Its third- and fourth-order constants were fitted to the forces in small, randomly shaken supercells, in r²SCAN and in PBEsol. HSE06 has no fit of its own. It takes r²SCAN's, with the third order multiplied by 1.07, the ratio of the two methods' cubic forces in one shaken supercell.", "The conductivity is the lattice's alone, with three-phonon, four-phonon and natural isotope scattering, and is a mean over directions unless one is named. Relaxation times were summed over a mesh of 29,791 wavevectors, except in the three lowest branches, which our own script summed over 6,000 distinct ones that crowd towards Γ. There the three- and four-phonon rates are interpolated, with the three-phonon ones near Γ calculated on meshes two and four times as fine. For longer waves than were calculated, both are taken to fall as the square of the frequency. What the full solution of the Boltzmann equation adds to the relaxation times' result was taken from a mesh of 9,261 wavevectors, and the tunnelling between branches was added."], "known_error": "This method missed our pass mark against measurements at 300 K. For 11 impurities that give few free carriers, r²SCAN's added thermal resistivity is typically off by a factor of 1.6, either way, where the mark was 1.5. The worst three are off by 2.5 to 3, and the conductivity itself typically by 22%. Of 21 pairs of their samples that differ clearly, 15 are in the right order. A twelfth impurity gave no result. It's much worse for dopants that give free carriers. For five in Si, 3C-SiC and GaN, the measured added resistivity is typically four times r²SCAN's, and can be far more, probably because the carriers' own scattering is left out. So these values aren't those of a crystal with that many free carriers. The change in the force constants is cut off beyond the nearest atoms, in every method alike. Against r²SCAN's own forces for a frozen sound wave, on ten dopants, that put the bonds' part of the scattering off by about 10% in the middle of the acoustic band, and by a typical factor of 1.5 (2.7 at worst) at the lowest frequencies tested, either way. Against published calculations of 12 defects, r²SCAN's added resistivity is within 40% for nine. For three shallow dopants it's about two to four times smaller than theirs, which we haven't explained."}, "results": {"r²SCAN": {"mean_conductivity_at_300_K_without_free_carriers_W_per_m_K": {"pure": 36.0, "1e17 per cm³": 36.0, "1e18 per cm³": 35.9, "1e19 per cm³": 35.3, "1e20 per cm³": 30.8, "1e21 per cm³": 18.8}, "defects_per_cm3_that_lower_it_by": {"a tenth": 6.3e+19, "half": "over 1e21"}, "with_1e20_defects_per_cm3": {"fall_at_300_K_percent": 14, "added_thermal_resistivity_at_300_K_m_K_per_kW": 4.6, "conductivity_at_300_K_with_part_of_the_scattering_W_per_m_K": {"the change of mass alone": 33.0, "the change of the bonds alone": 33.1}, "other_conductivities_W_per_m_K": {"at 200 K": {"pure": 58.8, "with_defects": 46.9}, "at 400 K": {"pure": 25.2, "with_defects": 22.6}, "at 600 K": {"pure": 15.2, "with_defects": 14.1}, "with boundaries that limit free paths to 20 nm, at 300 K": {"pure": 4.6, "with_defects": 4.14}, "with boundaries that limit free paths to 100 nm, at 300 K": {"pure": 11.0, "with_defects": 9.38}, "with boundaries that limit free paths to 1000 nm, at 300 K": {"pure": 23.4, "with_defects": 19.7}}, "below_which_half_of_the_heat_is_carried_by_relaxation_times_at_300_K": {"frequency_THz": {"pure": 1.2}, "free_path_nm": {"pure": 530}}, "mean_scattering_rates_of_phonons_at_300_K_per_ns": {"0.5 THz": {"by_the_defects": 0.01, "by_their_mass_alone": 0.0066, "by_their_bonds_alone": 0.0034, "in_the_pure_crystal": 1.8}, "1 THz": {"by_the_defects": 0.22, "by_their_mass_alone": 0.14, "by_their_bonds_alone": 0.081, "in_the_pure_crystal": 2.5}, "1.5 THz": {"by_the_defects": 5.4, "by_their_mass_alone": 1.8, "by_their_bonds_alone": 3.2, "in_the_pure_crystal": 15}, "2 THz": {"by_the_defects": 28, "by_their_mass_alone": 8.8, "by_their_bonds_alone": 14, "in_the_pure_crystal": 44}, "3 THz": {"by_the_defects": 0.53, "by_their_mass_alone": 1.3, "by_their_bonds_alone": 0.84, "in_the_pure_crystal": 50}}}, "lowest_resonance": {"frequency_THz": 2.6}, "the_guest's_neighbours": [{"to": "4 Sb", "distance_Å": 2.63, "stretching_constant_eV_per_Å2": 5.4}], "Ga's_neighbours_in_the_pure_crystal": [{"to": "4 Sb", "distance_Å": 2.66, "stretching_constant_eV_per_Å2": 5.1}], "principal_stiffnesses_against_moving_that_atom_alone_eV_per_Å2": {"Si": [9.6, 9.6, 9.6], "Ga in the pure crystal": [7.9, 7.9, 7.9]}}, "PBEsol": {"mean_conductivity_at_300_K_without_free_carriers_W_per_m_K": {"pure": 29.6, "1e17 per cm³": 29.6, "1e18 per cm³": 29.5, "1e19 per cm³": 28.9, "1e20 per cm³": 25.0, "1e21 per cm³": 15.4}, "defects_per_cm3_that_lower_it_by": {"a tenth": 5.6e+19, "half": "over 1e21"}, "with_1e20_defects_per_cm3": {"fall_at_300_K_percent": 15, "added_thermal_resistivity_at_300_K_m_K_per_kW": 6.2, "conductivity_at_300_K_with_part_of_the_scattering_W_per_m_K": {"the change of mass alone": 27.2, "the change of the bonds alone": 26.8}, "other_conductivities_W_per_m_K": {"at 200 K": {"pure": 49.8, "with_defects": 38.7}, "at 400 K": {"pure": 20.4, "with_defects": 18.1}, "at 600 K": {"pure": 11.8, "with_defects": 11.0}, "with boundaries that limit free paths to 20 nm, at 300 K": {"pure": 4.13, "with_defects": 3.71}, "with boundaries that limit free paths to 100 nm, at 300 K": {"pure": 9.46, "with_defects": 7.98}, "with boundaries that limit free paths to 1000 nm, at 300 K": {"pure": 19.6, "with_defects": 16.2}}, "below_which_half_of_the_heat_is_carried_by_relaxation_times_at_300_K": {"frequency_THz": {"pure": 1.2}, "free_path_nm": {"pure": 420}}, "mean_scattering_rates_of_phonons_at_300_K_per_ns": {"0.5 THz": {"by_the_defects": 0.013, "by_their_mass_alone": 0.008, "by_their_bonds_alone": 0.0044, "in_the_pure_crystal": 1.9}, "1 THz": {"by_the_defects": 0.35, "by_their_mass_alone": 0.19, "by_their_bonds_alone": 0.15, "in_the_pure_crystal": 3.7}, "1.5 THz": {"by_the_defects": 11, "by_their_mass_alone": 3.2, "by_their_bonds_alone": 8.5, "in_the_pure_crystal": 24}, "2 THz": {"by_the_defects": 28, "by_their_mass_alone": 7.9, "by_their_bonds_alone": 12, "in_the_pure_crystal": 53}, "3 THz": {"by_the_defects": 0.48, "by_their_mass_alone": 1.2, "by_their_bonds_alone": 0.99, "in_the_pure_crystal": 98}}}, "lowest_resonance": {"frequency_THz": 2.4}, "the_guest's_neighbours": [{"to": "4 Sb", "distance_Å": 2.62, "stretching_constant_eV_per_Å2": 5.3}], "Ga's_neighbours_in_the_pure_crystal": [{"to": "4 Sb", "distance_Å": 2.65, "stretching_constant_eV_per_Å2": 5.1}], "principal_stiffnesses_against_moving_that_atom_alone_eV_per_Å2": {"Si": [9.3, 9.3, 9.3], "Ga in the pure crystal": [7.7, 7.7, 7.7]}}}, "structure": {"host": {"cell_in_Å": {"r²SCAN": {"a": 6.136}, "PBEsol": {"a": 6.127}}, "sites_in_r²SCAN": [["Ga", "4a", 0.0, 0.0, 0.0], ["Sb", "4c", 0.25, 0.25, 0.25]], "starting_structure": "a calculated one from the Materials Project"}, "the_guest's_place_in_r²SCAN_as_fractions_of_the_cell": [0.0, 0.0, 0.0], "nearby_atoms_in_r²SCAN_in_Å_from_the_guest_with_x_along_a_and_y_in_the_plane_of_a_and_b": [["Si", 0.0, 0.0, 0.0], ["Sb", 1.52, 1.52, 1.52], ["Sb", -1.52, -1.52, 1.52], ["Sb", -1.51, 1.52, -1.52], ["Sb", 1.52, -1.52, -1.52], ["Ga", 3.07, 3.07, -0.03], ["Ga", -3.07, -3.07, -0.03], ["Ga", -3.07, -0.03, -3.07], ["Ga", 0.03, 3.07, -3.07], ["Ga", 3.07, -0.03, 3.07], ["Ga", 0.03, -3.07, 3.07], ["Ga", 3.07, -3.07, 0.03], ["Ga", -0.03, -3.07, -3.07], ["Ga", 3.07, 0.03, -3.07], ["Ga", -3.07, 3.07, 0.03], ["Ga", -3.07, 0.03, 3.07], ["Ga", -0.03, 3.07, 3.07]]}, "notes": {"on all the methods": ["These values are for this defect alone, spread at random, with no clusters or precipitates. The higher concentrations may be far more than the crystal can dissolve.", "A charged defect comes with free carriers or with other defects that balance its charge, and their own scattering is left out, as is any heat that carriers conduct. For a shallow dopant, the free carriers can scatter more than the dopant does.", "The charge's pull on the ions is included only within the supercell. In 16 tests in r²SCAN, carrying it on to 11 Å by Coulomb's law typically raised the added resistivity by about 10% (from −4 to +21%), so it's probably a little low here, unless other charges screen that pull. The rates at the lowest frequencies typically rose by half, and at most nearly threefold, while some others fell. In 56 more tests it moved the lowest resonance by over 10% in about a tenth, and at most by a factor of two.", "Spin–orbit coupling is left out.", "In r²SCAN, the added resistivity at 1e20 per cm³ changes by 1.1% without the finest mesh of wavevectors, by relaxation times, and by 4.9% if the second neighbours' own force constants come from the strain alone.", "The pure crystal's band gap closes, or nearly so, at Γ in PBEsol. The supercells' k-points avoid Γ, and have a gap.", "The pure crystal's own force constants and scattering rates were calculated once beforehand, in 258 core-hours, which the runs below leave out.", "VASP prints its BRMIX warning once in a charged cell's first, rough run, since that starts from neutral atoms' density. That one is harmless."]}, "run_times": ["r²SCAN relaxation in VASP, 2 runs (64 to 216 atoms): 332 to 1,544 s each on 32 vCPUs (AMD EPYC).", "r²SCAN relaxation in VASP (64 atoms): 90 s on 16 vCPUs (AMD EPYC).", "r²SCAN force constants in VASP (64 atoms): 645 s on 16 vCPUs (Intel Xeon).", "the change in the force constants, and the supercell's stability, 4 runs: 1 to 2 s each on 4 vCPUs (AMD EPYC, Intel Xeon).", "r²SCAN force constants in VASP, 2 runs (216 atoms): 1,632 to 1,737 s each on 32 vCPUs (Intel Xeon).", "the T-matrix, and the Boltzmann equation in phono3py, 3 runs: 263 to 302 s each on 16 vCPUs (AMD EPYC, Intel Xeon).", "the scattering's phase shifts, for any resonances, 3 runs: 86 to 106 s each on 16 vCPUs (AMD EPYC).", "HSE06 relaxation in VASP (64 atoms): 414 s on 16 vCPUs (AMD EPYC).", "HSE06 force constants in VASP (64 atoms): 1,732 s on 16 vCPUs (AMD EPYC).", "PBEsol relaxation in VASP (64 atoms): 158 s on 16 vCPUs (Intel Xeon).", "PBEsol force constants in VASP (64 atoms): 311 s on 16 vCPUs (Intel Xeon)."]}